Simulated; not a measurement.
{"formula": "MgF2", "space_group": "P4_2/mnm", "property": "core-level binding energy in X-ray photoemission", "of": {"line": "Mg 2p3/2"}, "method": {"name": "HSE06 without the valence electrons' spin–orbit coupling, with a core electron taken out of one atom in a supercell of 48 atoms, and the valence electrons relaxed (ΔSCF)", "program": "dft", "known_error": "In our tests without moments, this calculation in HSE06 missed 25 measured lines of B to Ti by 0.45 eV on average, mostly on the low side."}, "notes": ["The hole leaves the supercell charged. The DFT code adds 1.33 eV for its periodic images, with the electrons' permittivity of 1.9 to 2.0 that it gives in r²SCAN.", "Counted from the valence band's top, an energy tells as much of that top as of the atom's charge, and a spectrum that is counted from the Fermi level would lie higher.", "The energies are the calculation's own, with no measured line to set their scale. In the supercell, the DFT code's search for a lower state of the electrons was off. Satellites, vibrations and surfaces are left out.", "The remaining notes are on the crystal's structure and ground state.", "The gap of a halide in r²SCAN is typically 25 to 35% too narrow, by our tests."], "values": {"binding_energy_from_the_valence_band_top_eV": 45.86, "counted_from": "the valence band's top"}, "structure": {"cell": {"a": 4.622, "c": 3.046}, "sites": [["Mg", "2a", 0, 0, 0], ["F", "4f", 0.303, 0.303, 0]], "relaxed_in": "r²SCAN", "starting_structure": "a calculated one from the Materials Project"}, "ground_state": {"method": "r²SCAN", "program": "dft", "energy_above_hull_meV_per_atom": 0, "magnetic_order": "none"}, "notes_on_the_results": {"notes": ["The same calculation in plain r²SCAN gives 48.24 eV. Part of that difference is the core's own, and alike in all of the element's crystals.", "The remaining notes are on the crystal's structure and ground state.", "The crystal's relaxation began in space group Pnnm with 6 atoms in the primitive cell, and ended within 0.03 Å of the higher symmetry of space group P4_2/mnm."]}, "run_times": {"this_property": ["HSE06 single point (6 atoms, 64 k-points): 5 s on 16 vCPUs (AMD EPYC).", "r²SCAN DFPT permittivity and Born charges with their ground state (6 atoms, 128 k-points, further k-points of its own for the field's response): 8 s on 4 vCPUs (AMD EPYC).", "pydefect, image-charge correction: 2 s on 4 vCPUs (Intel Xeon).", "HSE06 ΔSCF core-level binding energy from a ground state and a spin-polarised core-hole run (48 atoms, 2×2×2 k-mesh): 4.7 min on 16 vCPUs (AMD EPYC).", "r²SCAN single point (6 atoms, 64 k-points): 3 s on 4 vCPUs (AMD EPYC).", "r²SCAN ΔSCF core-level binding energy from a ground state and a spin-polarised core-hole run (48 atoms, 2×2×2 k-mesh): 21 s on 16 vCPUs (AMD EPYC).", "Together these used 83 vCPU-minutes."]}}